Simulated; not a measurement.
{"formula": "Rb2Se", "space_group": "Fm-3m", "property": "orbital make-up of the electronic states", "method": {"name": "r²SCAN+rVV10, with Löwdin's projections of the states", "program": "our DFT code", "known_error": "In our tests on 61 crystals, our DFT code and VASP agreed within 0.05 eV on a centre and 1 point on a share nine times in ten, but another choice of orbitals often changes a share by 10 to 60% of itself, and typically moves a centre by 0.1 eV, or by 0.3 for an early metal's d and 0.7 for a metal's p."}, "notes": ["Our DFT code projects the states on free atoms' orbitals, made orthogonal by Löwdin's method, and our own script averages over energy, so counts and shares are approximate.", "A shell's centre is the mean energy of the middle 80% of its filled states, over all its element's atoms, and its marks are the means around their 10% and 90% points. Its count includes its share of the bonds, so a formally empty shell has one too.", "Energies are from the valence-band top, and states are counted down to −17 eV. A shell may have gaps between its marks, so its centre is a mean and needn't be a level. Weight in a distant band can pull a mark far out, and the centre too.", "The shares of the highest filled and the lowest empty state are means over any states that are degenerate with them. Those within 0.3 eV can differ, since a flatter band nearby can outweigh that state.", "These states are calculated without spin–orbit coupling, which would split Rb 4p and Se 4p.", "The remaining notes are on the crystal's structure and ground state.", "The gap in r²SCAN+rVV10 is typically 20 to 30% too narrow, by our tests."], "caution": "Some of these results are doubtful; see the notes after them.", "structure": {"cell": {"a": 7.98}, "sites": [["Rb", "8c", 0.25, 0.25, 0.25], ["Se", "4a", 0, 0, 0]], "relaxed_in": "r²SCAN+rVV10", "starting_structure": "a measured one from the Crystallography Open Database"}, "values": {"filled_shells": {"Rb 4p": {"electrons_per_atom": 6.0, "centre_eV": -10.72, "lower_mark_eV": -11.1, "upper_mark_eV": -10.3}, "Se 4p": {"electrons_per_atom": 5.4, "centre_eV": -0.27, "lower_mark_eV": -0.6, "upper_mark_eV": -0.1}}, "shares_within_0.3_eV_of_the_valence_band_top_percent": {"Se 4p": 94, "the rest": 6}, "shares_within_0.3_eV_of_the_conduction_band_bottom_percent": {"Se 4p": 4, "the rest": 96}, "shares_of_the_highest_filled_state_percent": {"Se 4p": 96, "the rest": 4}, "shares_of_the_lowest_empty_state_percent": {"the rest": 100}}, "ground_state": {"method": "r²SCAN+rVV10", "program": "our DFT code", "energy_above_hull_meV_per_atom": 0, "magnetic_order": "none"}, "notes_on_the_results": {"notes": ["The highest energy at which Rb 4p holds most of the states is −10.46 eV, and the next band begins 0.05 eV above that.", "The rest of the states lies in shells that aren't named, such as most elements' outer s, or in no orbital, as between the atoms. At the conduction-band bottom it is so large that the named shells are a poor description. Most metals' empty p shells aren't projected on, so their neighbours' counts and shares take in part of that weight."]}, "run_times": {"this_property": ["Our DFT code, r²SCAN+rVV10 single point with density of states (3 atoms, 6×6×6 k-mesh, 12×12×12 k-mesh for the density of states): 7 s on 4 vCPUs (AMD EPYC)."]}}